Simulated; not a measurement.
{"formula": "Ba3Al2Te6", "space_group": "C2/c", "property": "relaxed structure and formation energy", "method": {"name": "r²SCAN+rVV10", "program": "dft"}, "notes": ["The values with spin–orbit coupling rest on a further run, with no atom moved. All the others leave it out.", "The hull is built from a list of measured and predicted phases of these elements, in the same method. Most of those were relaxed by a learned potential and then loosely by DFT, which in a few left the potential's cell as it was.", "A label such as Ba1 counts that element's sites, in the structure's order.", "The formation energy is relative to bcc Ba, fcc Al and trigonal Te.", "Our list of phases has no other structure of this formula, so none was compared.", "The gap in r²SCAN+rVV10 is typically 20 to 30% too narrow, by our tests.", "With spin–orbit coupling a gap in r²SCAN+rVV10 is usually too narrow, so it needn't be nearer the real one than the gap without."], "caution": "Some of these results are doubtful; see the notes after them.", "structure": {"cell": {"a": 10.109, "b": 15.879, "c": 10.106, "beta": 91.18}, "sites": [["Ba", "4e", 0, 0.0353, 0.25], ["Ba", "8f", 0.0896, 0.3598, 0.0144], ["Al", "8f", 0.1842, 0.1614, 0.5623], ["Te", "8f", 0.0683, 0.1392, 0.9581], ["Te", "8f", 0.1774, 0.4575, 0.3288], ["Te", "8f", 0.2189, 0.3091, 0.6768]], "relaxed_in": "r²SCAN+rVV10", "before_relaxation": {"source": "a guess, made by putting other elements into a known structure and scaling its cell", "space_group": "C2/c", "cell": {"a": 10.128, "b": 16.132, "c": 10.06, "beta": 91.81}, "sites": [["Ba", "4e", 0, 0.0369, 0.25], ["Ba", "8f", 0.096, 0.3612, 0.0099], ["Al", "8f", 0.182, 0.1628, 0.5697], ["Te", "8f", 0.0619, 0.1414, 0.956], ["Te", "8f", 0.1806, 0.4524, 0.3338], ["Te", "8f", 0.2268, 0.307, 0.6689]]}}, "values": {"formation_energy_eV_per_atom": -1.416, "energy_above_hull_meV_per_atom": 28, "cohesive_energy_eV_per_atom": 4.07, "band_gap_eV": 2.13, "gap_is_direct": true, "least_direct_gap_eV": 2.13, "density_g_per_cm3": 5.04, "volume_Å3_per_atom": 36.86, "magnetic_order": "none", "formation_energy_with_spin_orbit_eV_per_atom": -1.407, "band_gap_with_spin_orbit_eV": 1.97, "least_direct_gap_with_spin_orbit_eV": 1.97, "dimensions_of_bonding": 3, "is_polar": false, "nearest_neighbours_Å": {"Al–Te": 2.58, "Ba–Te": 3.46}, "neighbours": {"Ba1": "8 Te at 3.46 to 3.83 Å", "Ba2": "7 Te at 3.46 to 3.76 Å", "Al": "4 Te (2 at 2.58, 1 at 2.64 and 1 at 2.67 Å) [AlTe₄ tetrahedron, angles 101 to 117°]", "Te1": "1 Al at 2.58 Å and 4 Ba (2 at 3.46, 1 at 3.54 and 1 at 3.55 Å)", "Te2": "1 Al at 2.58 Å and 4 Ba at 3.52 to 3.63 Å", "Te3": "2 Al at 2.64 and 2.67 Å (79° apart) and 3 Ba (1 at 3.72, 1 at 3.76 and 1 at 3.83 Å)"}, "shortest_distances_of_other_pairs_Å": {"Al–Al": 3.37}, "lowest_mixture_of_other_formulas": [{"formula": "BaAl2Te4", "space_group": "P4/nbm", "share_of_atoms": 0.636, "formation_energy_eV_per_atom": -1.061, "structure_is_from": "the Materials Project"}, {"formula": "BaTe", "space_group": "Fm-3m", "share_of_atoms": 0.364, "formation_energy_eV_per_atom": -2.114, "structure_is_from": "the Materials Project"}], "energy_above_that_mixture_meV_per_atom": 28}, "notes_on_the_results": {"notes": ["DFT reaches this structure both by itself and after a learned potential has taken the relaxation's first steps. No distortion of lower symmetry was looked for, except any that an order of spins or orbitals brings, so the crystal may be unstable against one.", "Through its 8 Te, Ba1 shares faces with 2 Ba, edges with 4 Ba and 4 Al, and corners with 8 Ba and 2 Al. Through its 7 Te, Ba2 shares a face with 1 Ba, edges with 5 Ba and 2 Al, and corners with 6 Ba and 5 Al. Through its 4 Te, Al shares edges with 4 Ba and 1 Al, and corners with 6 Ba.", "No moments survive from a start with parallel spins.", "The band gap is direct, at Γ.", "Its band edges weren't searched for again with spin–orbit coupling, so its gap with that may be too wide."], "on_the_method": {"known_error": "On compounds with a large volume per atom in our tests, it missed measured formation enthalpies by 0.06 eV per atom and volumes by 1.7% on average. Its competing phases and elements may have used any of our builds. Put on one zero, their energies agreed within 0.13 meV per atom in nine of ten, but about one magnetic run in fifty ended in another state."}}, "run_times": {"relaxation_and_ground_state": ["The learned potential PET-MAD, first guess at the structure, which DFT may not use (22 atoms): 17 s on 4 vCPUs (AMD EPYC).", "r²SCAN+rVV10 single point, 2 runs (22 atoms, 18 k-points, spin-polarised): 16 to 18 s each on 16 vCPUs (AMD EPYC).", "r²SCAN+rVV10 single point (22 atoms, 8 k-points): 14 s on 4 vCPUs (AMD EPYC).", "r²SCAN+rVV10 relaxation, 3 runs (22 atoms): from 12 s (8 k-points, 6 steps) to 20 s (18 k-points, 7 steps) on 16 vCPUs (AMD EPYC), summing to 51 s.", "r²SCAN+rVV10 single point with band energies, 2 runs (22 atoms, 18 k-points): 14 s (bands at 5 k-points) and 16 s (bands at 24 k-points) on 16 vCPUs (AMD EPYC).", "r²SCAN+rVV10+SOC single point with band energies (22 atoms, 8 k-points, bands at 11 k-points): 33 s on 16 vCPUs (AMD EPYC).", "Together these used 42 vCPU-minutes."]}}